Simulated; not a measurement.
{"material": "amorphous Ti₀.₈Sc₀.₂O₁.₉ on Si", "family": "amorphous insulators on silicon, germanium and other cubic channels", "design": {"channel": "Si", "host": "Ti", "guest": "Sc", "share": 0.2, "nitrogen": 0}, "what": "one periodic stack of amorphous Ti₀.₈Sc₀.₂O₁.₉ and Si(001), with two interfaces", "formula": "Sc8Ti32O92Si88", "method": "A stack is periodic, with two abrupt interfaces on Si(001), and has no native oxide, interlayer, hydrogen or fixed charge. The insulator has just enough extra anions to take the electrons of the faces' cut bonds. The insulator was melted and quenched between the faces by the learned potential PET-MAD, with every mass set to 25 u, under restraints that keep the channel whole, its back bonds free of anions, the anions apart and the film unpolarised. Then r²SCAN relaxed it for up to about eight steps at one k-point, with the channel's inner planes held, and lined up the two sides by the potentials at their atoms. The insulator's edges are medians over 6 cells of the glass alone, which PET-MAD quenched and r²SCAN relaxed. They are from PBE0 with 1/ε∞ of exact exchange, in one snapshot of PET-MAD's zero-point and 300 K vibrations. The channel's edges are HSE06's at r²SCAN's lattice, with the valence edge raised as spin–orbit coupling raises r²SCAN's. The code is our DFT code, but for the channel's lattice and spin–orbit shift and the glass's ε∞, which are VASP's.", "check_against_measurements": {"summary": "This method failed its check, against internal photoemission from one group on 12 channels and photoemission from seven groups on silicon. Between channels, a change in the insulator's conduction edge over the channel's valence edge was 0.68 eV off (root mean square), where 0.5 was allowed and predicting no change gives 0.70. A change of insulator was 0.69 eV off for electrons, against 0.64, and 0.87 for holes, against 0.92. Without silica, both were about twice as far off as predicting no change. Against internal photoemission, the conduction edges of insulators other than silica lay 0.5 eV too low on silicon, on average, and 0.5 eV too high on germanium. Barriers for holes were 0.7 eV too high on average, and Al₂O₃'s and HfO₂'s on silicon 0.9 to 2.3 eV too high. Nine of the alloy channels weren't compared, SiGe among them. The channel's gap, which the barrier for electrons subtracts, is unchecked, as are the density, the permittivity and the bonds.", "properties": {}}, "caveats": ["The potential feels no long-range field, and it sets where the ions near the interface end up, and so the interface's dipole. Melting eight pairs again in r²SCAN moved their mean barriers by up to 0.7 eV, and the standard errors leave that out.", "A stack has a gap if r²SCAN gives it over 0.3 eV at its one k-point. The others are averaged in, and the mean is unsound if they are the majority.", "By our own rule, a cell is partly crystallised if its cations' strongest Bragg peak is over half a perfect crystal's. Glassy ones have 0.15 to 0.4 of it, and some lie between.", "The hybrid's gaps of these glasses can miss those of real films by about 2 eV either way. Silica's is 9.9 eV against a measured 8.9 (Afanas'ev and Stesmans, 2000)."], "against_photoemission": "This very pair wasn't compared. In the check's TiO₂ on Si, the barrier for holes is 1.13 eV above one group's measured value. This design may miss by another amount.", "this_stack": {"electron_barrier_ev": null, "hole_barrier_ev": null, "r2scan_gap_at_one_k_point_ev": 0.098}, "mean_of_all_stacks": {"electron_barrier_ev": null, "hole_barrier_ev": null, "percent_with_a_gap": 10.0}, "partly_crystallised": false, "strongest_bragg_peak_of_the_cations": 0.456, "mean_atom_of_the_channel_faces": {"bonds_to_insulator_anions": 2.0, "bonds_to_insulator_cations": 0.0, "bonds_along_the_face": 0.0, "share_with_under_four_bonds": 0.0}, "largest_force_left_ev_angstrom": 0.088, "quench_ps": 14.4, "structure_from_learned_potential": {"lattice_angstrom": [[10.88, 0.0, 0.0], [0.0, 10.88, 0.0], [0.0, 0.0, 30.989]], "sites_fractional": [["Si", 0.9739, 0.9711, 0.4447], ["Si", 0.2688, 0.275, 0.442], ["Si", 0.9828, 0.4642, 0.4402], ["Si", 0.2724, 0.766, 0.4394], ["Si", 0.4906, 0.964, 0.4423], ["Si", 0.7503, 0.2809, 0.4436], ["Si", 0.4665, 0.4894, 0.4323], ["Si", 0.7768, 0.755, 0.4383], ["Si", 0.1238, 0.3646, 0.3939], ["Si", 0.3796, 0.1213, 0.4016], ["Si", 0.1228, 0.8761, 0.3988], ["Si", 0.3619, 0.6273, 0.3897], ["Si", 0.6207, 0.3813, 0.3943], ["Si", 0.8632, 0.122, 0.4023], ["Si", 0.6289, 0.8638, 0.3954], ["Si", 0.8862, 0.6172, 0.3958], ["Si", 0.9926, 0.2402, 0.3531], ["Si", 0.2503, 0.0023, 0.3543], ["Si", 0.0043, 0.7495, 0.3523], ["Si", 0.2405, 0.4951, 0.3494], ["Si", 0.4985, 0.246, 0.353], ["Si", 0.7478, 0.9997, 0.353], ["Si", 0.4999, 0.7475, 0.3502], ["Si", 0.7514, 0.5024, 0.3514], ["Si", 0.125, 0.125, 0.3072], ["Si", 0.375, 0.375, 0.3072], ["Si", 0.125, 0.625, 0.3072], ["Si", 0.375, 0.875, 0.3072], ["Si", 0.625, 0.125, 0.3072], ["Si", 0.875, 0.375, 0.3072], ["Si", 0.625, 0.625, 0.3072], ["Si", 0.875, 0.875, 0.3072], ["Si", 0.0, 0.0, 0.2633], ["Si", 0.25, 0.25, 0.2633], ["Si", 0.0, 0.5, 0.2633], ["Si", 0.25, 0.75, 0.2633], ["Si", 0.5, 0.0, 0.2633], ["Si", 0.75, 0.25, 0.2633], ["Si", 0.5, 0.5, 0.2633], ["Si", 0.75, 0.75, 0.2633], ["Si", 0.125, 0.375, 0.2194], ["Si", 0.375, 0.125, 0.2194], ["Si", 0.125, 0.875, 0.2194], ["Si", 0.375, 0.625, 0.2194], ["Si", 0.625, 0.375, 0.2194], ["Si", 0.875, 0.125, 0.2194], ["Si", 0.625, 0.875, 0.2194], ["Si", 0.875, 0.625, 0.2194], ["Si", 0.0, 0.25, 0.1755], ["Si", 0.25, 0.0, 0.1755], ["Si", 0.0, 0.75, 0.1755], ["Si", 0.25, 0.5, 0.1755], ["Si", 0.5, 0.25, 0.1755], ["Si", 0.75, 0.0, 0.1755], ["Si", 0.5, 0.75, 0.1755], ["Si", 0.75, 0.5, 0.1755], ["Si", 0.125, 0.125, 0.1317], ["Si", 0.375, 0.375, 0.1317], ["Si", 0.125, 0.625, 0.1317], ["Si", 0.375, 0.875, 0.1317], ["Si", 0.625, 0.125, 0.1317], ["Si", 0.875, 0.375, 0.1317], ["Si", 0.625, 0.625, 0.1317], ["Si", 0.875, 0.875, 0.1317], ["Si", 0.9969, 0.0006, 0.0864], ["Si", 0.2518, 0.2525, 0.0885], ["Si", 0.9968, 0.5015, 0.0879], ["Si", 0.2489, 0.7528, 0.0861], ["Si", 0.503, 0.9944, 0.0881], ["Si", 0.7497, 0.2516, 0.0871], ["Si", 0.4924, 0.5012, 0.0878], ["Si", 0.7529, 0.7503, 0.0867], ["Si", 0.1284, 0.3821, 0.0458], ["Si", 0.377, 0.1217, 0.0471], ["Si", 0.1206, 0.8755, 0.0413], ["Si", 0.3695, 0.623, 0.0415], ["Si", 0.6125, 0.3703, 0.0455], ["Si", 0.8748, 0.129, 0.0416], ["Si", 0.6307, 0.8756, 0.042], ["Si", 0.8724, 0.6215, 0.0415], ["Si", 0.022, 0.2452, 0.0022], ["Si", 0.2256, 0.0339, 0.0034], ["Si", 0.0182, 0.7259, 0.9971], ["Si", 0.2252, 0.5159, 0.9956], ["Si", 0.5187, 0.2162, 0.0009], ["Si", 0.7368, 0.0192, 0.996], ["Si", 0.5176, 0.7312, 0.0013], ["Si", 0.7117, 0.5165, 0.0037], ["O", 0.0375, 0.1946, 0.8432], ["O", 0.6287, 0.1207, 0.987], ["Sc", 0.3468, 0.3234, 0.9141], ["O", 0.9587, 0.7205, 0.7837], ["Ti", 0.2834, 0.6333, 0.5361], ["Ti", 0.3621, 0.4488, 0.6853], ["O", 0.3191, 0.6134, 0.8127], ["O", 0.7962, 0.9698, 0.9506], ["O", 0.6346, 0.1862, 0.6472], ["O", 0.3103, 0.3616, 0.7411], ["Ti", 0.9792, 0.5864, 0.6208], ["Ti", 0.9142, 0.8819, 0.8093], ["O", 0.4451, 0.6549, 0.5511], ["Ti", 0.8586, 0.3821, 0.9239], ["Ti", 0.1178, 0.4069, 0.7272], ["O", 0.6065, 0.011, 0.8031], ["Ti", 0.3226, 0.697, 0.7598], ["O", 0.9608, 0.7827, 0.9531], ["O", 0.7054, 0.7404, 0.8094], ["Ti", 0.2117, 0.0134, 0.9035], ["O", 0.9784, 0.3157, 0.9583], ["O", 0.868, 0.371, 0.4524], ["Ti", 0.9186, 0.3375, 0.5995], ["O", 0.1873, 0.8859, 0.6438], ["Ti", 0.7171, 0.7754, 0.6026], ["O", 0.7006, 0.4427, 0.7376], ["O", 0.4917, 0.3282, 0.5868], ["O", 0.4214, 0.2723, 0.6778], ["O", 0.7787, 0.213, 0.7169], ["Ti", 0.6315, 0.3019, 0.546], ["Ti", 0.9631, 0.0725, 0.5423], ["O", 0.8535, 0.9955, 0.8556], ["O", 0.5408, 0.2055, 0.7476], ["O", 0.7135, 0.9546, 0.5984], ["O", 0.4199, 0.6282, 0.8892], ["O", 0.323, 0.0459, 0.709], ["O", 0.0724, 0.5827, 0.8473], ["Ti", 0.4736, 0.1712, 0.6138], ["Sc", 0.4921, 0.5135, 0.5965], ["O", 0.2809, 0.9979, 0.9561], ["O", 0.8796, 0.4723, 0.6401], ["O", 0.5372, 0.8482, 0.8694], ["Sc", 0.6175, 0.3167, 0.6952], ["O", 0.1899, 0.7977, 0.741], ["Ti", 0.3355, 0.9718, 0.6548], ["O", 0.5344, 0.4712, 0.6671], ["O", 0.9923, 0.9827, 0.5883], ["O", 0.2581, 0.1689, 0.88], ["O", 0.1259, 0.1416, 0.9896], ["O", 0.8723, 0.8622, 0.4551], ["O", 0.8161, 0.9449, 0.7633], ["O", 0.4902, 0.3891, 0.8818], ["O", 0.3763, 0.3801, 0.4499], ["O", 0.6228, 0.4859, 0.5432], ["O", 0.7229, 0.6777, 0.4788], ["Ti", 0.6543, 0.9849, 0.5386], ["Ti", 0.4151, 0.7874, 0.9019], ["Sc", 0.1234, 0.3745, 0.5262], ["O", 0.8784, 0.5224, 0.8923], ["O", 0.8108, 0.2558, 0.8898], ["O", 0.5012, 0.0018, 0.6381], ["Ti", 0.0309, 0.6749, 0.7331], ["O", 0.2705, 0.4745, 0.543], ["Sc", 0.5396, 0.6784, 0.6767], ["O", 0.0531, 0.0322, 0.7004], ["O", 0.0472, 0.9888, 0.9112], ["O", 0.8413, 0.0007, 0.6704], ["O", 0.5638, 0.9855, 0.4876], ["O", 0.2772, 0.3962, 0.8466], ["O", 0.7662, 0.3057, 0.5773], ["Ti", 0.9101, 0.6152, 0.8456], ["O", 0.6147, 0.6458, 0.6164], ["O", 0.1912, 0.4188, 0.6757], ["Ti", 0.7671, 0.8431, 0.7143], ["O", 0.4003, 0.5993, 0.7196], ["O", 0.9493, 0.2225, 0.6405], ["O", 0.8261, 0.5135, 0.8041], ["O", 0.4451, 0.8012, 0.7782], ["O", 0.2353, 0.6986, 0.4841], ["Sc", 0.9986, 0.9037, 0.6467], ["O", 0.0259, 0.4702, 0.58], ["Ti", 0.6694, 0.02, 0.6524], ["O", 0.6431, 0.9894, 0.7148], ["Ti", 0.9295, 0.1502, 0.6913], ["O", 0.1077, 0.3682, 0.7919], ["O", 0.0288, 0.0182, 0.4908], ["O", 0.2523, 0.147, 0.7808], ["Ti", 0.4398, 0.5076, 0.8488], ["O", 0.6747, 0.2682, 0.4895], ["O", 0.0015, 0.2397, 0.5539], ["Sc", 0.8547, 0.3616, 0.7574], ["O", 0.4569, 0.7939, 0.9589], ["O", 0.6738, 0.8244, 0.6616], ["O", 0.0948, 0.6557, 0.6622], ["O", 0.2811, 0.878, 0.8813], ["O", 0.0073, 0.2751, 0.7257], ["O", 0.052, 0.9554, 0.7987], ["Ti", 0.2437, 0.7129, 0.6376], ["O", 0.9238, 0.7851, 0.7003], ["Ti", 0.874, 0.1606, 0.8475], ["Ti", 0.3767, 0.2045, 0.7334], ["O", 0.9715, 0.5134, 0.7279], ["O", 0.5686, 0.1283, 0.5614], ["O", 0.5021, 0.5772, 0.4728], ["O", 0.1722, 0.5715, 0.7539], ["O", 0.2675, 0.4469, 0.9526], ["O", 0.6194, 0.6262, 0.9874], ["O", 0.8824, 0.7265, 0.6082], ["O", 0.9064, 0.7791, 0.865], ["O", 0.6512, 0.7975, 0.5466], ["Ti", 0.1812, 0.5108, 0.8138], ["O", 0.2018, 0.2508, 0.4871], ["O", 0.8005, 0.0469, 0.526], ["O", 0.1961, 0.7026, 0.5823], ["O", 0.7983, 0.2042, 0.7973], ["O", 0.319, 0.1097, 0.6178], ["O", 0.7476, 0.4342, 0.9618], ["Ti", 0.5977, 0.6339, 0.5161], ["O", 0.1226, 0.6233, 0.9843], ["O", 0.3793, 0.8662, 0.4522], ["O", 0.0508, 0.4905, 0.4851], ["O", 0.6749, 0.699, 0.728], ["O", 0.4445, 0.2526, 0.9589], ["O", 0.5566, 0.534, 0.8066], ["Sc", 0.1663, 0.9866, 0.7481], ["Ti", 0.6843, 0.0914, 0.7609], ["Ti", 0.6871, 0.5813, 0.7764], ["O", 0.3911, 0.7968, 0.66], ["Ti", 0.5761, 0.8465, 0.8131], ["O", 0.3451, 0.5658, 0.6366], ["Ti", 0.1896, 0.2391, 0.826], ["Ti", 0.91, 0.8975, 0.9135]]}, "structure_after_r2scan": {"lattice_angstrom": [[10.88, 0.0, 0.0], [0.0, 10.88, 0.0], [0.0, 0.0, 30.989]], "sites_fractional": [["Si", 0.9746, 0.977, 0.4431], ["Si", 0.2722, 0.2794, 0.4409], ["Si", 0.9866, 0.4691, 0.4389], ["Si", 0.2758, 0.7722, 0.4379], ["Si", 0.4933, 0.9684, 0.4408], ["Si", 0.7555, 0.2865, 0.442], ["Si", 0.469, 0.4923, 0.4307], ["Si", 0.7803, 0.761, 0.4368], ["Si", 0.1259, 0.3673, 0.3935], ["Si", 0.3816, 0.1246, 0.4015], ["Si", 0.1247, 0.8809, 0.3985], ["Si", 0.3631, 0.6307, 0.3893], ["Si", 0.6235, 0.3847, 0.3937], ["Si", 0.8642, 0.126, 0.4016], ["Si", 0.6302, 0.8665, 0.3948], ["Si", 0.8885, 0.6211, 0.3954], ["Si", 0.9945, 0.2429, 0.3526], ["Si", 0.2529, 0.0047, 0.3538], ["Si", 0.0066, 0.7523, 0.3518], ["Si", 0.2426, 0.497, 0.3491], ["Si", 0.5003, 0.2483, 0.3527], ["Si", 0.7494, 0.0014, 0.3525], ["Si", 0.5015, 0.7494, 0.3497], ["Si", 0.754, 0.505, 0.3509], ["Si", 0.125, 0.125, 0.3072], ["Si", 0.375, 0.375, 0.3072], ["Si", 0.125, 0.625, 0.3072], ["Si", 0.375, 0.875, 0.3072], ["Si", 0.625, 0.125, 0.3072], ["Si", 0.875, 0.375, 0.3072], ["Si", 0.625, 0.625, 0.3072], ["Si", 0.875, 0.875, 0.3072], ["Si", 0.0, 0.0, 0.2633], ["Si", 0.25, 0.25, 0.2633], ["Si", 0.0, 0.5, 0.2633], ["Si", 0.25, 0.75, 0.2633], ["Si", 0.5, 0.0, 0.2633], ["Si", 0.75, 0.25, 0.2633], ["Si", 0.5, 0.5, 0.2633], ["Si", 0.75, 0.75, 0.2633], ["Si", 0.125, 0.375, 0.2194], ["Si", 0.375, 0.125, 0.2194], ["Si", 0.125, 0.875, 0.2194], ["Si", 0.375, 0.625, 0.2194], ["Si", 0.625, 0.375, 0.2194], ["Si", 0.875, 0.125, 0.2194], ["Si", 0.625, 0.875, 0.2194], ["Si", 0.875, 0.625, 0.2194], ["Si", 0.0, 0.25, 0.1755], ["Si", 0.25, 0.0, 0.1755], ["Si", 0.0, 0.75, 0.1755], ["Si", 0.25, 0.5, 0.1755], ["Si", 0.5, 0.25, 0.1755], ["Si", 0.75, 0.0, 0.1755], ["Si", 0.5, 0.75, 0.1755], ["Si", 0.75, 0.5, 0.1755], ["Si", 0.125, 0.125, 0.1317], ["Si", 0.375, 0.375, 0.1317], ["Si", 0.125, 0.625, 0.1317], ["Si", 0.375, 0.875, 0.1317], ["Si", 0.625, 0.125, 0.1317], ["Si", 0.875, 0.375, 0.1317], ["Si", 0.625, 0.625, 0.1317], ["Si", 0.875, 0.875, 0.1317], ["Si", 0.998, 0.9998, 0.0865], ["Si", 0.2527, 0.2518, 0.0884], ["Si", 0.9979, 0.5007, 0.0877], ["Si", 0.2504, 0.7512, 0.0863], ["Si", 0.5036, 0.9943, 0.0881], ["Si", 0.7501, 0.2512, 0.0871], ["Si", 0.4942, 0.4998, 0.0875], ["Si", 0.7532, 0.7502, 0.0867], ["Si", 0.1302, 0.3817, 0.0454], ["Si", 0.3785, 0.1218, 0.0467], ["Si", 0.1228, 0.8748, 0.0414], ["Si", 0.3712, 0.6229, 0.0412], ["Si", 0.6149, 0.3699, 0.0443], ["Si", 0.8761, 0.1286, 0.0416], ["Si", 0.632, 0.8762, 0.0417], ["Si", 0.8737, 0.6221, 0.0414], ["Si", 0.0247, 0.2427, 0.0029], ["Si", 0.227, 0.0329, 0.0036], ["Si", 0.0213, 0.7253, 0.9979], ["Si", 0.227, 0.5165, 0.9959], ["Si", 0.5207, 0.2153, 0.0005], ["Si", 0.7383, 0.0203, 0.9964], ["Si", 0.5203, 0.7312, 0.0017], ["Si", 0.714, 0.5187, 0.0034], ["O", 0.0387, 0.2055, 0.8412], ["O", 0.6314, 0.1214, 0.9854], ["Sc", 0.3497, 0.3262, 0.9149], ["O", 0.9593, 0.7336, 0.7818], ["Ti", 0.2896, 0.6467, 0.5347], ["Ti", 0.3693, 0.4617, 0.6848], ["O", 0.3338, 0.6142, 0.8094], ["O", 0.7997, 0.9722, 0.9504], ["O", 0.6406, 0.1994, 0.6458], ["O", 0.3193, 0.3753, 0.7402], ["Ti", 0.9825, 0.599, 0.6192], ["Ti", 0.9182, 0.8929, 0.809], ["O", 0.4514, 0.6687, 0.5496], ["Ti", 0.8657, 0.3842, 0.9242], ["Ti", 0.1229, 0.4221, 0.7266], ["O", 0.6097, 0.0225, 0.8021], ["Ti", 0.3266, 0.7075, 0.7588], ["O", 0.9651, 0.7838, 0.953], ["O", 0.7024, 0.7548, 0.8068], ["Ti", 0.2162, 0.0157, 0.9036], ["O", 0.9814, 0.3128, 0.9581], ["O", 0.8725, 0.3761, 0.4521], ["Ti", 0.9253, 0.3505, 0.597], ["O", 0.1915, 0.8995, 0.6436], ["Ti", 0.722, 0.7883, 0.6003], ["O", 0.7066, 0.4545, 0.7375], ["O", 0.4989, 0.3401, 0.5867], ["O", 0.4268, 0.2858, 0.6771], ["O", 0.7859, 0.2276, 0.7155], ["Ti", 0.6367, 0.3148, 0.5441], ["Ti", 0.9689, 0.0845, 0.5402], ["O", 0.857, 0.0033, 0.8546], ["O", 0.548, 0.2158, 0.7458], ["O", 0.7159, 0.9663, 0.5971], ["O", 0.4233, 0.6351, 0.888], ["O", 0.3259, 0.0608, 0.7076], ["O", 0.0866, 0.6012, 0.8451], ["Ti", 0.4823, 0.1821, 0.6115], ["Sc", 0.4945, 0.5259, 0.5946], ["O", 0.2836, 0.9963, 0.9559], ["O", 0.883, 0.4852, 0.6382], ["O", 0.543, 0.8573, 0.8702], ["Sc", 0.624, 0.329, 0.6944], ["O", 0.192, 0.8087, 0.7396], ["Ti", 0.3402, 0.9864, 0.6532], ["O", 0.5409, 0.4843, 0.6663], ["O", 0.9967, 0.9958, 0.5868], ["O", 0.2591, 0.1729, 0.8791], ["O", 0.1279, 0.1397, 0.9885], ["O", 0.8737, 0.8686, 0.4547], ["O", 0.8208, 0.9566, 0.763], ["O", 0.4956, 0.3939, 0.8826], ["O", 0.38, 0.3841, 0.4496], ["O", 0.625, 0.4952, 0.5418], ["O", 0.7279, 0.6836, 0.478], ["Ti", 0.6597, 0.9961, 0.5363], ["Ti", 0.4201, 0.794, 0.9021], ["Sc", 0.1313, 0.385, 0.5246], ["O", 0.8989, 0.5217, 0.8914], ["O", 0.8128, 0.2614, 0.8891], ["O", 0.5075, 0.0152, 0.6388], ["Ti", 0.0352, 0.6899, 0.7319], ["O", 0.278, 0.4883, 0.5432], ["Sc", 0.5453, 0.6918, 0.6747], ["O", 0.058, 0.0462, 0.6994], ["O", 0.0521, 0.9892, 0.9098], ["O", 0.8489, 0.0203, 0.6675], ["O", 0.5687, 0.9957, 0.4859], ["O", 0.2837, 0.4012, 0.8464], ["O", 0.7727, 0.3195, 0.5755], ["Ti", 0.9221, 0.6207, 0.8464], ["O", 0.6169, 0.6604, 0.6145], ["O", 0.1978, 0.4322, 0.6754], ["Ti", 0.769, 0.8516, 0.7141], ["O", 0.406, 0.6149, 0.7182], ["O", 0.9601, 0.2401, 0.6393], ["O", 0.8344, 0.5257, 0.8038], ["O", 0.4433, 0.8167, 0.778], ["O", 0.2358, 0.7055, 0.4828], ["Sc", 0.0033, 0.9203, 0.6455], ["O", 0.0303, 0.484, 0.5783], ["Ti", 0.6765, 0.0323, 0.6514], ["O", 0.6524, 0.0008, 0.7136], ["Ti", 0.9362, 0.1665, 0.6897], ["O", 0.1159, 0.3794, 0.7908], ["O", 0.0316, 0.0257, 0.4892], ["O", 0.2569, 0.1586, 0.7804], ["Ti", 0.4488, 0.5117, 0.8494], ["O", 0.6792, 0.2753, 0.4885], ["O", 0.0064, 0.2521, 0.5524], ["Sc", 0.8607, 0.3729, 0.7572], ["O", 0.4608, 0.7961, 0.9587], ["O", 0.6824, 0.8367, 0.6605], ["O", 0.0982, 0.668, 0.6603], ["O", 0.287, 0.8828, 0.88], ["O", 0.0128, 0.2891, 0.7252], ["O", 0.0565, 0.9656, 0.7975], ["Ti", 0.2484, 0.727, 0.6365], ["O", 0.9273, 0.8001, 0.6989], ["Ti", 0.8763, 0.1684, 0.847], ["Ti", 0.3831, 0.2168, 0.732], ["O", 0.9771, 0.5267, 0.7271], ["O", 0.573, 0.1396, 0.5603], ["O", 0.5065, 0.5812, 0.4712], ["O", 0.1768, 0.5842, 0.7536], ["O", 0.2701, 0.4494, 0.9521], ["O", 0.621, 0.6269, 0.9861], ["O", 0.8862, 0.7386, 0.6059], ["O", 0.9073, 0.784, 0.8643], ["O", 0.6589, 0.8114, 0.5445], ["Ti", 0.192, 0.5189, 0.8131], ["O", 0.2058, 0.2587, 0.4867], ["O", 0.8055, 0.0626, 0.5251], ["O", 0.2063, 0.7193, 0.5812], ["O", 0.8022, 0.2148, 0.7962], ["O", 0.326, 0.1196, 0.6154], ["O", 0.7528, 0.4416, 0.9599], ["Ti", 0.6001, 0.6428, 0.5135], ["O", 0.1241, 0.6231, 0.9833], ["O", 0.3843, 0.8692, 0.4527], ["O", 0.0553, 0.4973, 0.4838], ["O", 0.6787, 0.7085, 0.7265], ["O", 0.4461, 0.2492, 0.9578], ["O", 0.5689, 0.5391, 0.808], ["Sc", 0.1715, 0.999, 0.7469], ["Ti", 0.6913, 0.1022, 0.7607], ["Ti", 0.6939, 0.5926, 0.7768], ["O", 0.3964, 0.8102, 0.658], ["Ti", 0.5747, 0.8598, 0.8133], ["O", 0.3514, 0.579, 0.636], ["Ti", 0.1944, 0.2468, 0.8264], ["Ti", 0.9134, 0.8981, 0.9146]]}, "definitions": "The barrier for holes is the channel's valence edge less the insulator's, and that for electrons is the insulator's conduction edge less the channel's. By our own rule, the glass's valence edge passes over one filled level for every 20 anions, which in oxides usually puts it 0.2 to 0.7 eV under the highest, and with nitrogen can put it further. Its conduction edge passes over up to as many empty levels that are spread over fewer than ten atoms.", "notes_on_the_results": {"why_null": "Most of this design's stacks have no gap, so charge can cross their interfaces and pin the line-up. The mean barriers are left null, as are those of each stack with no gap."}, "run_times": ["r²SCAN and HSE06 on the channel's crystal in our DFT code (8 atoms): 26 s on 16 vCPUs (Intel Xeon).", "melt, quench and vibrations of the glass with PET-MAD, 6 runs (116 atoms): 2,890 to 3,212 s each on 4 vCPUs (AMD EPYC).", "r²SCAN relaxation of the glass in our DFT code, 6 runs (116 atoms): 188 to 432 s each on 16 vCPUs (AMD EPYC, Intel Xeon).", "levels of the glass in our DFT code, once with HSE06 and twice with dielectric-dependent PBE0, 6 runs (116 atoms): 326 to 582 s each on 16 vCPUs (AMD EPYC, Intel Xeon).", "melt and quench of the insulator on the channel with PET-MAD, 10 runs (220 atoms): 549 to 1,225 s each on 16 vCPUs (AMD EPYC, Intel Xeon).", "r²SCAN relaxation of the stack in our DFT code, 10 runs (220 atoms): 139 to 567 s each on 16 vCPUs (AMD EPYC, Intel Xeon)."]}